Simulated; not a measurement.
{"formula": "RbKS", "space_group": "Pnma", "property": "pair of antisites", "of": {"defect": "K and Rb on each other's sites", "charge": 0}, "method": {"name": "r²SCAN+rVV10 supercell, relaxed in a fixed cell", "program": "dft", "known_error": "It wasn't checked against measurement; in our tests larger cells changed it by up to 0.52 eV, and may change it by more where the two atoms aren't neighbours or leave their sites."}, "notes": ["Two nearby atoms of unlike elements, from among K and Rb, were exchanged in a supercell of 72 atoms that repeats every 12.4 Å, and all atoms were relaxed in the fixed cell.", "Only the neutral defect was calculated, though in a crystal with a gap a charged one may cost less.", "The remaining notes are on the crystal's structure and ground state.", "The gap in r²SCAN+rVV10 is typically 20 to 30% too narrow, by our tests."], "caution": "The crystal's structure or ground state is in some doubt; see the notes after the results.", "structure": {"cell": {"a": 8.135, "b": 4.977, "c": 9.38}, "sites": [["Rb", "4c", 0.0209, 0.25, 0.1821], ["K", "4c", 0.1502, 0.25, 0.576], ["S", "4c", 0.2635, 0.25, 0.8923]], "relaxed_in": "r²SCAN+rVV10", "starting_structure": "a calculated one from the Materials Project"}, "values": {"energy_to_exchange_two_nearby_atoms_eV": 0.2}, "ground_state": {"method": "r²SCAN+rVV10", "program": "dft", "energy_above_hull_meV_per_atom": 0, "magnetic_order": "none"}, "notes_on_the_results": {"notes": ["The cheapest pair is K–Rb (3.84 Å), whose exchange takes 0.20 eV.", "The mean distance to the atoms that were nearest to each site goes from 3.12 to 3.20 Å with Rb on K's site (4 S) and from 3.55 to 3.54 Å with K on Rb's site (2 K and 5 S, which end at 3.22 to 3.70 Å).", "The crystal's gap in r²SCAN+rVV10 is 2.90 eV, and the swap leaves no level deep in it, and no free electrons or holes.", "A learned potential (PET-OMat) gave DFT its first guesses, and found no other low minimum by pushing the atoms around this pair, leaving aside any in which it goes back. Also relaxed: K–Rb (3.64 Å), at the same energy; K–Rb (3.79 Å), at the same energy; K–Rb (3.87 Å), at the same energy.", "The remaining notes are on the crystal's structure and ground state.", "Learned potentials relaxed some other structures of this formula and put them higher, and DFT didn't calculate them, so one may still be lower."]}, "run_times": {"this_property": ["The learned potential PET-OMat, relaxations of a supercell with an antisite pair (72 atoms, 4 defect positions): 36 s on 16 vCPUs (AMD EPYC).", "r²SCAN+rVV10 relaxation in a fixed cell, 5 runs (72 atoms, 4 k-points): from 25 s to 34 s (both of those: 3 steps) on 16 vCPUs (AMD EPYC), summing to 2.4 min.", "r²SCAN+rVV10 single point, 12 runs (72 atoms): from 24 s (8 k-points) to 42 s (4 k-points, spin-polarised) on 16 vCPUs (AMD EPYC), summing to 6.8 min.", "r²SCAN+rVV10 single point, 2 runs (12 atoms): 7 s (24 k-points) and 10 s (48 k-points) on 4 vCPUs (AMD EPYC).", "Together these used 2.6 vCPU-hours.", "Its runs, timed or not, include those on the perfect crystal."]}}